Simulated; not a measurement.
{"formula": "Zn0.25Mn0.75V2O4", "space_group": "I4_1/a", "property": "random alloy", "of": {"alloy": "Zn1-xMnxV2O4", "x": 0.75}, "method": {"name": "r²SCAN+U (U = 1.7 eV on Mn and 1 eV on V) on a special quasirandom cell of 112 atoms, at 0 K and without the entropy of mixing; the gap is HSE06's without spin–orbit coupling, from that cell's highest filled level to its lowest empty one", "program": "The DFT code, and icet 4.0 for the arrangement", "known_error": "In our tests on 44 magnetic insulators of 3d metals, HSE06 missed the measured gap, mostly an edge of absorption, by 0.7 eV on average, and was usually too wide."}, "notes": ["The gap is that of one small arrangement, whose outermost levels may lie on a few atoms, so it can differ in a larger cell.", "In our tests two codes' mixing energies differed by up to 1.3 meV per atom, which here would be 0.05 eV in the interaction parameter.", "r²SCAN+U can choose the wrong magnetic order for an end member, or give one to a crystal that really has none.", "The cell holds only 4 Zn atoms, so it is a rough stand-in for a random alloy.", "The distances are means over each shared site's 4 nearest atoms.", "The formation energy is relative to Mn's fitted energy, hcp Zn, V's fitted energy and O₂'s fitted energy."], "structure": {"origin_choice": 2, "cell": {"a": 6.052, "c": 8.398}, "sites": [[{"Zn": 0.25, "Mn": 0.75}, "4a", 0, 0.25, 0.125], ["V", "8d", 0, 0, 0.5], ["O", "16f", 0.0085, 0.024, 0.738]], "relaxed_in": "r²SCAN+U", "starting_structure": "one between the relaxed ZnV2O4 and MnV2O4, both begun in the structure of ZnV2O4, which is a measured one from the Crystallography Open Database"}, "values": {"band_gap_eV": 2.52, "mixing_energy_meV_per_atom": 2.0, "interaction_parameter_eV_per_shared_site": 0.075, "formation_energy_eV_per_atom": -2.397, "net_spin_moment_μB_per_atom": null, "mean_sizes_of_spin_moments_in_atomic_spheres_μB": {"Mn": 4.02, "V": 1.51}, "density_g_per_cm3": 4.82, "volume_Å3_per_atom": 10.99, "volume_above_vegards_law_percent": 0.1, "mean_nearest_neighbour_distances_Å": {"Zn–O": 1.98, "Mn–O": 2.03}}, "ground_state": {"method": "r²SCAN+U", "program": "dft", "energy_above_hull_meV_per_atom": 2}, "notes_on_the_results": {"notes": ["The cell's spins were started in the antiferromagnetic order that was found for ZnV2O4, with its ions' orbitals filled as in the end members. Another cell, which was started in MnV2O4's order, gave a mixing energy of 2.2 meV per atom, at x = 0.75. No other start was tried, so a lower state may exist, and a real alloy's spins may be disordered. The mixing energy is taken from each end member's own lowest state, which for MnV2O4 is ferrimagnetic.", "ZnV2O4 has no spin on some or all of the sites of Mn, whose spins were started all parallel, which needn't be their own order.", "The structure is the supercell's average, in ZnV2O4's symmetry, and the atoms lie up to 0.05 Å from its sites. A learned potential took the relaxation's first steps, and DFT finished it.", "The cell's net moment of 0.54 μB per atom doesn't count as a value, since it may depend on this one arrangement, and on how its spins were started."]}, "run_times": {"this_property": ["r²SCAN+U single point (14 atoms, 4×4×4 k-mesh, spin-polarised): 6 s on 4 vCPUs (AMD EPYC 9R45).", "r²SCAN+U search for the lowest filling of the orbitals, 5 runs (spin-polarised, light settings): from 15 s to 22 min (both of those: 28 atoms, 8 k-points) on 4 vCPUs (Intel Xeon), summing to 27 min.", "r²SCAN+U single point, 15 runs: from 5 s (14 atoms, 4×4×4 k-mesh, light settings) to 64 s (14 atoms, 4×4×4 k-mesh, spin-polarised) on 4 vCPUs, summing to 6.3 min.", "r²SCAN+U single point (28 atoms, 32 k-points, spin-polarised, light settings): 12 s on 16 vCPUs (AMD EPYC).", "r²SCAN+U relaxation, 3 runs (14 atoms, 5×5×5 k-mesh, spin-polarised): from 17 s (3 steps) to 49 s (10 steps) on 4 vCPUs (Intel Xeon), summing to 1.8 min.", "r²SCAN+U relaxation, 2 runs (spin-polarised, 2 steps): 4 s (14 atoms, 288 k-points) and 4 s (28 atoms, 150 k-points) on one H100 GPU.", "r²SCAN+U relaxation (28 atoms, 36 k-points, spin-polarised, 9 steps): 30 s on 16 vCPUs (Intel Xeon).", "r²SCAN+U single point with band energies, 3 runs (28 atoms, 150 k-points, spin-polarised): from 41 s (bands at 10 k-points) to 87 s (bands at 54 k-points) on 4 vCPUs (AMD EPYC 9R45), summing to 2.9 min.", "The learned potential PET-OMat, first guess at the structure, which DFT may not use (28 atoms): 8 s on 4 vCPUs (AMD EPYC).", "r²SCAN+U single point, 12 runs (28 atoms, spin-polarised): from 16 s (3×3×3 k-mesh, light settings) to 69 s (36 k-points) on 4 vCPUs (Intel Xeon), summing to 7.7 min.", "r²SCAN+U single point, 32 runs (spin-polarised): from 13 s (14 atoms, 288 k-points) to 27 min (112 atoms, 48 k-points) on 16 vCPUs, summing to 55 min.", "r²SCAN+U relaxation, 7 runs (spin-polarised): from 19 s (28 atoms, 144 k-points, 2 steps) to 20 min (112 atoms, 12 k-points, 6 steps) on 16 vCPUs, summing to 41 min.", "r²SCAN+U single point with band energies, 4 runs (spin-polarised): from 6 s (14 atoms, 288 k-points, bands at 77 k-points) to 37 min (112 atoms, 48 k-points, bands at 49 k-points) on 16 vCPUs, summing to 56 min.", "The learned potential PET-OMat, relaxations of the shaken end members, with the choice of their supercell (112 atoms): 66 s on 4 vCPUs (AMD EPYC).", "icet and the learned potential PET-OMat, search for a special quasirandom structure, and its relaxation to start DFT from (112 atoms): 37 s on 4 vCPUs (AMD EPYC).", "HSE06 single point with band energies (112 atoms, 4 k-points, bands at 1 k-point, spin-polarised): 6.6 min on 32 vCPUs (Intel Xeon).", "Together these used 48 vCPU-hours and 8 s of an H100.", "Its runs, timed or not, include those on its pure end members."]}}